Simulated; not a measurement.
{"formula": "U3NiRu2Al3", "space_group": "P-62m", "property": "electric field gradients and quadrupole couplings", "method": {"name": "r²SCAN", "program": "our DFT code", "known_error": "In our tests on 74 crystals, none a known magnet or with a U, 83 quadrupole couplings lay typically 10% from the measured ones, but small ones can be far off, and in four salts with nearly degenerate d orbitals Fe's Mössbauer splittings were mostly 1.6 to 3 times too large."}, "notes": ["The gradients are for atoms at rest. Vzz is the tensor's principal value of largest size. A coupling is the size of eQVzz/h, for the isotope's tabulated quadrupole moment Q (Stone, IAEA, INDC(NDS)-0833, 2021).", "Spin–orbit coupling is left out, which can move the gradients at and beside U. In our tests it moved some heavy elements' by next to nothing, and Bi's in Bi₂Se₃ by over half.", "The gradient at Ni is less sure than the known error says. In our repeats of gradients over 0.3 × 10²¹ V/m² that passed our other checks, our DFT code's and VASP's sizes differed by over a quarter at 17 of 48 sites of Ni and 12 of 44 of Ir, against 4% of all others.", "The remaining notes are on the crystal's structure and ground state.", "A partly filled 5f shell has several states in r²SCAN, and a calculation can end in one that is up to 0.1 eV per atom above the lowest, with another gap and another ranking of the magnetic orders. In our tests, r²SCAN's volumes for metals with moments on uranium ran from 4% too small to 7% too large.", "DFT can miss strong correlation in the 5f bands of uranium, so the real states at the Fermi level may be quite different.", "r²SCAN can give a metal moments that are too large, or that the real one lacks, and can choose the wrong order."], "caution": "Some of these results are doubtful; see the notes after them.", "values": {"sites": {"U": {"Vzz_1e21_V_per_m2": null}, "Ni": {"Vzz_1e21_V_per_m2": 0.35, "asymmetry": 0.35, "isotope": "61Ni", "quadrupole_coupling_size_MHz": 1.37, "highest_NQR_line_MHz": 0.699}, "Ru": {"Vzz_1e21_V_per_m2": 14.3, "asymmetry": 0.31, "isotope": "101Ru", "quadrupole_coupling_size_MHz": 159, "highest_NQR_line_MHz": 46.9}, "Al": {"Vzz_1e21_V_per_m2": -0.6, "asymmetry": 0.74, "Vzz_axis": "along c", "isotope": "27Al", "quadrupole_coupling_size_MHz": 2.14, "highest_NQR_line_MHz": 0.592}}}, "structure": {"cell": {"a": 6.878, "c": 3.985}, "sites": [["U", "3f", 0.4237, 0, 0], ["Ni", "1a", 0, 0, 0], ["Ru", "2d", "1/3", "2/3", 0.5], ["Al", "3g", 0.7706, 0, 0.5]], "relaxed_in": "r²SCAN", "starting_structure": "a calculated one from the Materials Project"}, "ground_state": {"method": "r²SCAN", "program": "our DFT code", "energy_above_hull_meV_per_atom": 47, "magnetic_order": "antiferromagnetic"}, "notes_on_the_results": {"notes": ["In 10²¹ V/m², Vzz comes out as +31.6 (asymmetry 0.81) at U. That isn't given as a value, since the f shell may be partly filled, and this calculation can't be relied on for which of its orbitals are filled.", "By Löwdin's projections, Al's p orbital along the axis of Vzz holds 0.78 electrons, and the two across it 0.70 each on average. These counts move charge from anions to cations, so they compare only between sites with like neighbours, and to about 0.03 electron. In our tests an imbalance of under 0.2 electron followed the gradient poorly.", "At Ni and Ru, a coarser mesh of k-points may change the gradient by up to a quarter, or by 0.04 × 10²¹ V/m² where it is small.", "The gradients are those of the magnetic state, whose order, uneven filling of the orbitals or slight distortion can give a site a gradient or an asymmetry that the structure's symmetry forbids. Where it makes a site's atoms differ, the largest is given. Vzz runs from −0.60 to −0.56 at Al and from −30.8 to +31.6 at U. An NQR line leaves out the hyperfine field of that order, which would split it.", "Where the asymmetry is near 1, Vzz's sign and axis say little.", "The remaining notes are on the crystal's structure and ground state.", "The ground state's moments on uranium are the spins alone, without the orbital moments that spin–orbit coupling brings. The real moments on uranium, and their order, may be quite different, and in many such metals they vanish.", "In its magnetic order, a distortion strains the crystal by up to 0.7% and shifts atoms by up to 0.06 Å, which is averaged out in the structure that is given."]}, "run_times": {"this_property": ["Our DFT code, r²SCAN single point with electric field gradients, 2 runs (18 atoms, spin-polarised): 2.0 min (300 k-points) and 3.7 min (576 k-points) on 16 vCPUs (AMD EPYC).", "Our DFT code, r²SCAN single point (18 atoms, 300 k-points, spin-polarised): 2.0 min on 16 vCPUs (AMD EPYC).", "Together these used 2.1 vCPU-hours."]}}